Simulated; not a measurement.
{"formula": "FrRb3Na2Bi2", "space_group": "P3m1", "property": "Bader charges", "method": {"name": "r²SCAN+rVV10, with Bader's analysis of the density", "program": "our DFT code", "known_error": "In our tests on over 100 crystals, our DFT code's and VASP's mean charges of an element differed by 0.01 e in the median, and by about 0.3 e at most, in perchlorates, where our DFT code's match a calculation with all the electrons."}, "notes": ["Sites are numbered by element in the order of the structure's list, and are given only where an element's atoms differ by 0.05 e or more.", "A Bader charge is not an oxidation state: in a salt it's usually smaller, and in an alloy it also counts how the atoms share the space.", "Our own script averages the atoms' charges, and gives any maximum of the density on a bond between two like atoms of a non-metal or metalloid to those atoms.", "The values leave out spin–orbit coupling.", "The remaining notes are on the crystal's structure and ground state.", "Nearly all the compounds of Fr from which the hull is built are copies of like elements' compounds, so a missing competing phase is likelier than usual.", "Without spin–orbit coupling, the gap in r²SCAN+rVV10 of a compound of Pb, Bi or Po can be far wider than the real one, as it is in PbTe and Bi₂Te₃.", "With spin–orbit coupling a gap in r²SCAN+rVV10 is usually too narrow, so it needn't be nearer the real one than the gap without."], "values": {"mean_charges_e": {"Fr": 0.56, "Rb": 0.67, "Na": 0.74, "Bi": -2.03}, "charges_of_unlike_sites_e": {"Bi1": -2.07, "Bi2": -2.0}, "mean_basin_volumes_Å3": {"Fr": 51.1, "Rb": 34.5, "Na": 15.0, "Bi": 81.9}}, "structure": {"cell": {"a": 5.804, "c": 12.122}, "sites": [["Fr", "1a", 0, 0, 0], ["Rb", "1a", 0, 0, 0.3318], ["Rb", "1b", "1/3", "2/3", 0.4985], ["Rb", "1b", "1/3", "2/3", 0.8201], ["Na", "1c", "2/3", "1/3", 0.1796], ["Na", "1c", "2/3", "1/3", 0.6563], ["Bi", "1a", 0, 0, 0.6578], ["Bi", "1b", "1/3", "2/3", 0.1755]], "relaxed_in": "r²SCAN+rVV10", "starting_structure": "a guess, made by putting other elements into another crystal's structure, with its cell estimated from like compounds, by learned potentials and a fit to DFT's volumes"}, "ground_state": {"method": "r²SCAN+rVV10", "program": "our DFT code", "energy_above_hull_meV_per_atom": 11, "magnetic_order": "none"}, "run_times": {"this_property": ["Our DFT code, r²SCAN+rVV10 single point with Bader charges (8 atoms, 144 k-points): 81 s on 4 vCPUs (Intel Xeon)."]}}